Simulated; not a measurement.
{"property": "core-level binding energies and their shifts (XPS)", "surface": "bare monoclinic ZrO₂(-111)", "species": "HBr (hydrogen bromide), after a reaction on the surface. It is split into Br (bonded to the surface's Zr) and H (bonded to the surface's O). Within the adsorbate 1 Br–H bond opened.", "structure_from": "r²SCAN+rVV10 in our DFT code relaxed it, after a search with a learned potential. That search was for the whole adsorbate and met this product on the way, so other products may lie lower, and the barrier to it wasn't calculated. In that functional it lies at -2.24 eV from the clean slab and the free adsorbate.", "series": ["Core levels of the products of the adsorption of the hydrides of Ge, As, Se and Br on bare monoclinic ZrO₂(-111), changing the element", "Core levels of the products of the adsorption of the hydrogen halides on bare monoclinic ZrO₂(-111), changing the halogen", "Core levels of the products of the adsorption of HBr on bare oxides, changing the oxide", "Core levels of the products of the adsorption of HBr on monoclinic ZrO₂(-111), changing how the surface is ended"], "slab": "The slab was cut from the bulk crystal, with 3 trilayers, of which the lowest is held. Its back is bare and relaxed. Here its cell has 72 O, 36 Zr, Br and H in all, on 1.33 nm², which makes 0.75 of the added species per nm².", "definition": "A binding energy is the energy that takes one electron out of that atom's core shell, with the other electrons relaxed and the nuclei held, as in the main line of an X-ray photoelectron spectrum (XPS). It counts from the clean face's vacuum level, with the substrate's own lines held where they are on the clean face, as spectra are aligned in practice. A measured spectrum counts from the sample's Fermi level, and so lies several eV lower, so it's the distances between the lines here, the substrate's included, that compare with one. A shift is this line less the other, so that a positive one is a higher binding energy. Its initial-state part is the change in the depth of the shell's Kohn–Sham level without a hole, and its final-state part is the rest, which is negative where the hole is better screened. Satellites, multiplets and vibrations are left out.", "method": "Plane-wave PAW DFT in VASP 6.6.1, in r²SCAN, HSE06 and PBEsol, all on that one structure, with a cutoff of 450 eV, real-space projectors, Gaussian smearing of 0.05 eV, the Γ point, and the Coulomb kernel cut off across the vacuum. The PAW files are O, Zr_sv, Br_GW and H. Each energy is the difference of two self-consistent total energies, with and without the hole (ΔSCF). The hole is spherical and has no spin, and the rest of the core is frozen. The runs have no spin. The electron leaves the slab. Our own classical correction turns the thin slab, with a hole in every cell, into a thick solid with one hole. It treats the hole as a charge in a layered dielectric (after Komsa and Pasquarello, Phys. Rev. Lett. 110, 095505, 2013), whose permittivity is the slab's own answer to a field in r²SCAN. With a hole the bands' fillings are held, with few or no empty bands, so VASP's warnings of too few bands and of their order are expected. The energy is minimised until a step gains under 3 meV, or for at most 16 steps (twice, if those still gain over 30), in PBEsol from the ground state's orbitals, and then in each other functional from the last one's. That aims at the state which grows out of the ground state, though where the hole pulls an empty level down, electrons can drift into it. Charges are Bader's, from critic2, and count the hole's own. They're only a rough guide to a shift, since a hole makes its atom's basin swell, and the border between two atoms of one element moves easily. So a species' gain of Bader electrons overstates what the hole draws from the slab, most of all where its atom is bonded to the surface. A bond here is a distance within about 0.4 Å of the sum of two covalent radii.", "scale": "The calculation gives only differences, so each functional is made to match one measured line of each element, which no shift depends on: Br 3d5/2 at 77.36 eV in HBr gas (as given by Beach, 1985); Zr 3d5/2 at 178.8 eV from the Fermi level in zirconium (as given by the X-Ray Data Booklet), with HSE06 made to match r²SCAN on ZrCl4 gas instead; O 1s at 539.9 eV in H2O gas (as given by Ozaki et al., 2016). ", "known_errors": "Our lab check was on OH, water and small molecules on oxides, half of them on TiO₂. r²SCAN missed 14 measured shifts between two lines of one element in one sample by 0.30 eV on average, or 11% of their mean size (HSE06 by 0.31 eV and PBEsol by 0.29 eV), and by 1.1 at most, and had the right sign in 14 of the 14 of 0.2 eV or more. It missed 4 distances between lines of unlike elements by 0.34 eV on average, or 0.16% (HSE06 by 0.26 eV and PBEsol by 0.53 eV), and by 0.5 at most. That met our own marks. It had no case like this one, with such a species on this sort of substrate, so these values' errors may be larger. A transition metal's own line in a compound is less sure: r²SCAN missed 6 measured shifts of Ti, Cr, Fe and Co between gases by 0.45 eV on average, or 18% (HSE06 by 0.30 eV). The scale of Zr is set in a metallic crystal, and carries over to other materials less well. On such scales r²SCAN's binding energies of gases were off from measurements by -0.1 to +0.1 eV for Sn, -1.2 to -0.3 eV for Ti, -1.1 to -0.3 eV for Cr, +0.3 to +0.4 eV for Fe and +0.2 to +0.9 eV for Co (at most 0.3%), and no other element was tested. A distance between such a line and another element's has that error too, and shifts between like compounds should be surer. On the molecules by which we chose the PAW files, r²SCAN's shifts differed on average from those of all-electron PySCF, whose whole core relaxes, by 0.08 eV for Br (3%; 4 molecules; 0.01 eV in the final-state part alone), 0.05 eV for Zr (2%; 4 molecules; 0.05 eV in the final-state part alone) and 0.03 eV for O (2%; 8 molecules; 0.05 eV in the final-state part alone). In tests on a few insulators and semiconductors, a line moved by 0.03 eV on average and 0.16 at most with the holes twice as far apart, at the same coverage (21 holes, in PBEsol); by 0.03 eV on average and 0.10 at most with a thicker slab (9 holes, in PBEsol); by 0.01 eV on average and 0.08 at most with a finer k-mesh (15 holes, in PBEsol); by 0.03 eV on average and 0.13 at most with a cutoff of 600 eV and exact projectors (9 holes, in r²SCAN). Between our thin slabs of one compound, the distance of the substrate's own lines from each other varies by up to about 0.4 eV (0.7 in SrTiO₃). No shift of a surface species from a free molecule was checked against measurements, and such a one also has the error of the face's vacuum level. The lines are for this coverage, and include the field of the species in the other cells. In three PBEsol tests outside metals, a quarter of the coverage moved a line by 0.14 to 0.37 eV, or 14 to 27% of the species' change to the vacuum level. A line also depends on its structure: bonds 0.02 Å shorter moved one molecule's Hf 4f by 0.22 eV.", "substrate": {"about": "Its own lines are of a hole on one atom near the clean slab's middle, which is only 4 Å under its outermost atoms, moved by their initial-state shifts to the mean of that element's atoms there.", "binding_energy_eV": {"Zr 3d5/2": {"r²SCAN": 186.73, "HSE06": 186.76, "PBEsol": 186.43}, "O 1s": {"r²SCAN": 535.15, "HSE06": 535.18, "PBEsol": 535.34}}, "standard_deviation_of_those_atoms'_levels_in_r²SCAN_eV": {"Zr": 0.09, "O": 0.29}, "electronic_permittivity_in_the_slab's_middle_in_r²SCAN": 4.9, "change_of_the_vacuum_level_from_the_clean_face's_in_r²SCAN_eV": 0.19}, "lines": [{"line": "Br 3d5/2", "atom": "Br1", "which_is": "Br, bonded to Zr of the surface", "atoms_like_it_with_itself": 1, "bond_lengths_ang": {"surface Zr": [2.76]}, "height_over_the_clean_face's_outermost_heavy_atom_ang": 1.1, "binding_energy_eV": {"r²SCAN": 73.55, "HSE06": 73.58, "PBEsol": 73.64}, "shifts": [{"from": "free HBr's Br bonded to H", "eV": {"r²SCAN": -3.81, "HSE06": -3.78, "PBEsol": -3.72}, "initial-state_part_in_r²SCAN_eV": -1.32, "final-state_part_in_r²SCAN_eV": -2.49}], "in_r²SCAN": {"bader_charge_without_and_with_the_hole_e": [-0.7, 0.04], "species'_gain_of_bader_electrons_with_the_hole": 0.26, "correction_for_the_hole's_images_already_included_eV": 2.41}}, {"line": "Zr 3d5/2", "atom": "Zr2", "which_is": "surface Zr bonded to 6 O, and to Br of the species", "atoms_like_it_with_itself": 1, "bond_lengths_ang": {"O": [2.05, 2.14, 2.14, 2.18, 2.23, 2.24], "species Br": [2.76]}, "height_over_the_clean_face's_outermost_heavy_atom_ang": -1.3, "binding_energy_eV": {"r²SCAN": 186.75, "HSE06": 186.78, "PBEsol": 186.44}, "shifts": [{"from": "the substrate's own line", "eV": {"r²SCAN": 0.02, "HSE06": 0.02, "PBEsol": 0.01}, "initial-state_part_in_r²SCAN_eV": 0.04, "final-state_part_in_r²SCAN_eV": -0.02}], "in_r²SCAN": {"bader_charge_without_and_with_the_hole_e": [2.61, 2.62], "correction_for_the_hole's_images_already_included_eV": 2.15}}, {"line": "O 1s", "atom": "O3", "which_is": "surface O bonded to H and 2 Zr", "atoms_like_it_with_itself": 1, "bond_lengths_ang": {"H": [0.97], "Zr": [2.17, 2.19]}, "height_over_the_clean_face's_outermost_heavy_atom_ang": 0.1, "binding_energy_eV": {"r²SCAN": 536.65, "HSE06": 536.67, "PBEsol": 536.68}, "shifts": [{"from": "the substrate's own line", "eV": {"r²SCAN": 1.5, "HSE06": 1.49, "PBEsol": 1.34}, "initial-state_part_in_r²SCAN_eV": 0.37, "final-state_part_in_r²SCAN_eV": 1.13}], "in_r²SCAN": {"bader_charge_without_and_with_the_hole_e": [-1.32, -0.84], "correction_for_the_hole's_images_already_included_eV": 2.26}}], "agreement_of_the_functionals": {"shifts_whose_sign_they_agree_on": 2, "shifts_whose_sign_they_disagree_on": 0, "other_shifts_within_0.1_eV_of_zero_in_one_or_more": 1, "their_mean_span": "0.08 eV, or 5% of the shifts' mean size"}, "clean_face's_top_atoms'_binding_energies_in_r²SCAN_eV": ["O bonded to 2 Zr, 0.0 Å deep: 534.21", "Zr bonded to 6 O, 1.4 Å deep: 186.75", "O bonded to 3 Zr, 0.4 Å deep: 534.88", "Zr bonded to 7 O, 1.4 Å deep: 186.50", "O bonded to 4 Zr, 2.1 Å deep: 535.05", "O bonded to 3 Zr, 0.9 Å deep: 534.73", "O bonded to 3 Zr, 2.5 Å deep: 534.99"], "structure": {"about": "In Å, with z along the outward normal. The atoms with lines are numbered, and the rest of the species and the slab's nearest atoms follow.", "cell_ang": [[11.97, 0.0, 0.0], [-4.981, 11.115, 0.0], [0.0, 0.0, 20.0]], "atoms": ["Br1 0.00 0.00 0.00", "Zr2 -0.34 -1.20 -2.46", "O3 -1.38 3.02 -1.05", "H -1.44 2.37 -0.34", "O -2.30 -1.71 -2.09", "O 0.87 0.36 -3.28", "O 0.03 -3.22 -3.06", "Zr -3.00 4.00 -2.11", "O 1.68 -1.72 -1.86", "Zr -0.20 2.18 -2.69", "O -0.76 -1.31 -4.65", "O -1.59 0.66 -2.62", "O -1.94 3.29 -3.62", "O -1.60 5.60 -2.02", "O -4.12 2.13 -1.67", "O 0.73 4.16 -3.11", "O 1.62 2.21 -1.66", "Zr 2.73 0.25 -1.97", "Zr 0.38 -3.15 -5.17", "Zr -3.54 0.02 -2.35", "Zr 0.55 0.28 -5.44", "Zr 2.13 -3.70 -2.31", "O 1.69 -1.57 -5.34"]}, "run_times": ["the ground state of a slab in VASP, in PBEsol and then r²SCAN and then HSE06, with its answer to a field (110 atoms): 2,582 s on 16 vCPUs (AMD EPYC).", "a core hole of a slab in VASP, in PBEsol and then r²SCAN and then HSE06, 3 runs (110 atoms): 1,906 to 2,329 s each on 16 vCPUs (AMD EPYC)."]}